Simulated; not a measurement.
{"formula": "NdIrSi", "space_group": "P2_13", "property": "surface energy and work function", "of": {"face": "(1 1 0)", "terminations": ["2 Nd, with NdIrSi at 1.12 Å beneath it as cut", "NdIrSi, with Ir at 0.62 Å beneath it as cut"]}, "method": {"name": "r²SCAN on a slab", "program": "our DFT code", "known_error": "In our r²SCAN tests, work functions were 0.2 eV too low on average and up to 0.7 (37 faces of 16 crystals), and five elements' mean surface energies within 21% of measurement; compounds' are untested."}, "notes": ["The surface stress is rough: in our test on one face of a metal, it went from 0.8 to 1.9 N/m with the mesh and the thickness.", "The cut breaks 10.6 Nd–Ir (3.09 to 3.37 Å), 10.6 Nd–Nd (3.88 Å), 10.6 Nd–Si (3.14 to 3.23 Å) and 3.5 Ir–Si (2.32 Å) bonds per nm², for the two new faces together.", "The slab's two sides differ, so its energy and stress are their means, and any pair of numbers is in the order of the terminations.", "The slab is bare and stoichiometric. A learned potential (PET-OMat) chose its cut and starting positions, from which r²SCAN relaxed it, with its middle held. A reconstruction may have been missed, and no other thickness was tried.", "The values leave out spin–orbit coupling.", "The remaining notes are on the crystal's structure and ground state.", "Nd is calculated as trivalent, with its 4f electrons held in the core, so their moment and levels are left out. Its PAW file is pslibrary's, regenerated with an added f projector that was set by agreement with VASP.", "The ground state's values with spin–orbit coupling are our DFT code's without it, plus the changes that VASP finds in r²SCAN, since our DFT code can't add it with our PAW files that hold 4f electrons in the core."], "caution": "The crystal's structure or ground state is in some doubt; see the notes after the results.", "structure": {"cell": {"a": 6.332}, "sites": [["Nd", "4a", 0.1235, 0.1235, 0.1235], ["Ir", "4a", 0.4312, 0.4312, 0.4312], ["Si", "4a", 0.8374, 0.8374, 0.8374]], "relaxed_in": "r²SCAN", "starting_structure": "a calculated one from the Materials Project", "slab": {"atoms": 36, "thickness_A": 13.4, "surface_cell": {"a": 6.33, "b": 8.96, "gamma": 90.0}}}, "values": {"mean_surface_energy_J_per_m2": 1.59, "work_function_eV": [2.54, 3.89], "mean_tensile_surface_stress_averaged_over_directions_N_per_m": 1.0, "outer_atoms_move_out_from_slab_middle_A": [{"Nd": {"least": -0.36, "greatest": -0.26}}, {"Nd": -0.16, "Ir": -0.77, "Si": -0.12}]}, "ground_state": {"method": "r²SCAN", "program": "our DFT code", "energy_above_hull_meV_per_atom": 0, "magnetic_order_without_4f_moments": "none"}, "notes_on_the_results": {"notes": ["Another cut of this face gives 1.52 J/m².", "The remaining notes are on the crystal's structure and ground state.", "Learned potentials relaxed some other structures of this formula and put them higher, and DFT didn't calculate them, so one may still be lower."]}, "run_times": {"this_property": ["The learned potential PET-OMat, first guess at the structure, which DFT may not use (12 atoms): 11 s on 4 vCPUs (AMD EPYC).", "The learned potential PET-OMat, screening and relaxations of candidate slabs, 3 runs (at most 112 atoms): from 51 s (1 face) to 5.2 min (8 faces) on 16 vCPUs (AMD EPYC), summing to 7.7 min.", "Our DFT code, r²SCAN relaxation in a fixed cell, 6 runs (cell with vacuum): from 48 s (24 atoms, 36 k-points, 6 steps) to 3.0 min (36 atoms, 30 k-points, 10 steps) on 16 vCPUs (AMD EPYC), summing to 7.7 min.", "Our DFT code, r²SCAN single point, 9 runs: from 29 s (12 atoms, 945 k-points) to 87 s (36 atoms, 63 k-points, cell with vacuum) on 16 vCPUs, summing to 7.6 min.", "Together these used 6.2 vCPU-hours.", "These runs were for 6 cuts of its faces together."]}}